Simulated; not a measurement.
{"formula": "Co5GaS8", "space_group": "F-43m", "property": "piezoelectric response", "method": {"name": "r²SCAN+U (U = 2.3 eV on Co), from the Berry phases and stresses of strained cells, the Born charges and the vibrations at Γ, at 0 K, with those charges from Berry phases, and with the electronic permittivity in HSE06, in its magnetic order and averaged over that order's domains", "program": "dft", "known_error": "In our tests of r²SCAN on three crystals like wurtzite, d₃₃ was 2 to 20% from the measured one, and a soft crystal's coefficients, or those whose electrons' and atoms' parts largely cancel, can be much further off; none of those tests was on a magnet or was in r²SCAN+U."}, "notes": ["Perturbation theory here doesn't take r²SCAN with spin, so the electronic permittivity, on which k² and g rest in part, is HSE06's. In our tests HSE06's electronic permittivity was 5% below the measured one in MnO, and 7 to 25% below PBEsol+U's in four oxides.", "The coefficients are the independent ones of one structural domain, in Voigt's notation, with x along a and y in the plane of a and b. e is for a held strain, and d for a free crystal. Both change sign in the inverted crystal.", "The remaining notes are on the crystal's structure and ground state.", "r²SCAN's large moments can open a gap in a chalcogenide or pnictide of Fe, Co or Ni that is really a metal, as FeSe is, though a real gap may also be over twice as wide.", "r²SCAN can choose the wrong magnetic order, or give one to a crystal that really has none."], "caution": "The crystal's structure or ground state is in some doubt; see the notes after the results.", "structure": {"cell": {"a": 9.525}, "sites": [["Co", "4a", 0, 0, 0], ["Co", "16e", 0.6275, 0.6275, 0.6275], ["Ga", "4c", 0.25, 0.25, 0.25], ["S", "16e", 0.3887, 0.3887, 0.3887], ["S", "16e", 0.8626, 0.8626, 0.8626]], "relaxed_in": "r²SCAN", "starting_structure": "a calculated one from the Alexandria database"}, "values": {"largest_longitudinal_e_C_per_m2": 0.21, "largest_longitudinal_d_pC_per_N": 1.6, "largest_shear_d_pC_per_N": 2.8, "size_of_hydrostatic_d_pC_per_N": 0.0, "largest_longitudinal_g_mV_m_per_N": 12.8, "largest_thickness_coupling_k2_percent": 0.2, "largest_shear_thickness_coupling_k2_percent": 0.4, "largest_clamped_film_e31f_C_per_m2": 0.18, "largest_harvesting_figure_GPa": 0.27, "e_C_per_m2": {"e14": -0.18}, "d_pC_per_N": {"d14": -2.8}, "elastic_constants_GPa": {"C11": 162, "C12": 86.2, "C44": 66.3}}, "ground_state": {"method": "r²SCAN", "program": "dft", "energy_above_hull_meV_per_atom": 20, "magnetic_order": "antiferromagnetic"}, "notes_on_the_results": {"notes": ["In r²SCAN the gap is under 0.3 eV, so the crystal was relaxed again in r²SCAN+U, with a U of 2.3 eV on Co. These results are for that crystal, and the structure that is given is the one from which it began. The new cell is 1.9% larger, and its gap on the k-mesh is 0.49 eV.", "The longitudinal e is largest in size along [111], at −0.21 C/m². Of that, −0.25 comes from the electrons with the atoms held, and +0.04 from the atoms' shifts.", "A plate's most nearly longitudinal thickness vibration has a coupling k² of up to 0.2%, with the plate's normal along [111]. Along it, the static permittivity with the cell held is 14.0, and the stiffness against stretching is 200 GPa. A shear thickness vibration's k² is up to 0.4%, with the normal along [110]. Its motion is along (x, y, z) = (0.00, 0.00, 1.00), with an e of 0.18 C/m² in size and a stiffness at zero field of 66.3 GPa. The static permittivity along that normal is 14.0.", "In a film that its substrate holds in the plane, the transverse coefficient e₃₁,f, which is the charge on its faces for a stretch in the plane, is up to 0.18 C/m² in size, with the film's normal along [001]. With that normal, e₃₁,f is −0.18 C/m² for a stretch along (x, y, z) = (0.71, 0.71, 0.00), against +0.18 for one across that. Of the −0.18, −0.22 comes from the electrons with the atoms held, and +0.04 from the atoms' shifts. The harvesting figure e₃₁,f²/ε is up to 0.27 GPa, with the normal along [001], where the film's relative permittivity is 14.0.", "In size, the largest longitudinal d is 1.6 pC/N, along [111]. The largest voltage coefficient g of a plate with electrodes on its faces, which is d over the free crystal's permittivity, both along its normal, is 12.8 mV m/N, along [111]. The largest shear coefficient of any cut is 2.8 pC/N in size, with the field along [001], and the shear in the plane normal to the field. The crystal isn't polar, so an equal pressure on all sides gives no polarisation.", "A comparison in PBEsol, with a U of 3.32 eV on Co, on the crystal relaxed again, gave no result. Under a small strain the magnetic atoms' orbitals changed their filling, so the response couldn't be followed. That relaxation, and any run in PBEsol with phonons or Berry phases, count in this record's times, but not in its values.", "The remaining notes are on the crystal's structure and ground state.", "The Co ions lie on a symmetry axis and, by a rough count from the net moment, may have their d level partly filled. Uniform strains that split it led to no clearly lower state, but no run started from a Jahn–Teller distortion that alternates from ion to ion. So r²SCAN could have missed a gap that needs such a distortion, or an order of the orbitals or charges.", "In its magnetic order, a distortion strains the crystal by up to 0.6% and shifts atoms by up to 0.04 Å, which is averaged out in the structure that is given."]}, "run_times": {"this_property": ["r²SCAN+U single point, 2 runs (28 atoms, 25 k-points, spin-polarised): 28 to 31 s each on 4 vCPUs (AMD EPYC).", "r²SCAN+U single point, 2 runs (28 atoms, spin-polarised): 26 s (108 k-points) and 32 s (128 k-points) on 16 vCPUs (AMD EPYC).", "r²SCAN+U search for the lowest filling of the orbitals (28 atoms, 16 k-points, spin-polarised, light settings): 11 min on 4 vCPUs (AMD EPYC).", "r²SCAN+U relaxation (28 atoms, 49 k-points, spin-polarised, 6 steps): 36 s on 16 vCPUs (AMD EPYC).", "r²SCAN+U single point with band energies, 3 runs (28 atoms, 108 k-points, spin-polarised): from 32 s (bands at 9 k-points) to 48 s (bands at 29 k-points) on 16 vCPUs, summing to 2.1 min.", "r²SCAN+U finite-difference Γ-point phonons with their ground state (28 atoms, 108 k-points, spin-polarised): 31 min on 16 vCPUs (AMD EPYC).", "r²SCAN+U single point with Berry-phase polarisation, 28 runs (28 atoms, spin-polarised): from 38 s to 6.2 min (both of those: 6×6×6 k-mesh) on 16 vCPUs, summing to 93 min.", "HSE06 single point (28 atoms, 25 k-points, spin-polarised): 9.1 min on 16 vCPUs (AMD EPYC).", "HSE06 DFPT permittivity and Born charges with their ground state (28 atoms, 25 k-points, further k-points of its own for the field's response, spin-polarised): 18 min on 32 vCPUs (AMD EPYC).", "PBEsol+U single point, 2 runs (28 atoms, 25 k-points, spin-polarised): 19 to 21 s each on 4 vCPUs (AMD EPYC).", "PBEsol+U single point, 2 runs (28 atoms, spin-polarised): 22 s (128 k-points) and 23 s (108 k-points) on 16 vCPUs (AMD EPYC).", "PBEsol+U search for the lowest filling of the orbitals (28 atoms, 16 k-points, spin-polarised, light settings): 6.4 min on 4 vCPUs (AMD EPYC).", "PBEsol+U relaxation (28 atoms, 49 k-points, spin-polarised, 6 steps): 25 s on 16 vCPUs (AMD EPYC).", "PBEsol+U single point with band energies, 3 runs (28 atoms, 108 k-points, spin-polarised): from 30 s (bands at 24 k-points) to 42 s (bands at 30 k-points) on 16 vCPUs (AMD EPYC), summing to 1.7 min.", "PBEsol+U DFPT Γ-point phonons, permittivity and Born charges with their ground state (28 atoms, 108 k-points, 144-point k-mesh for the field's response in a reduced basis, spin-polarised): 2.6 h on 32 vCPUs (AMD EPYC).", "PBEsol+U single point with Berry-phase polarisation, 5 runs (28 atoms, 7×7×7 k-mesh, spin-polarised): 38 s to 1.8 min each on 16 vCPUs (AMD EPYC), summing to 7.7 min.", "Together these used 134 vCPU-hours."]}}